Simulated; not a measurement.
{"title": "On fluorinated α-Al₂O₃(0001), with 10.2 F per nm², GeCl₄ hands one Cl to one Al atom, and leaves with one of the surface's halogen atoms", "sort": "barrier of a ligand exchange", "process": "A model of a step in thermal atomic layer etching. Materials and reagents are varied systematically, so this pair needn't be a known or workable etch.", "equation": "F* + GeCl₄ → Cl* + GeFCl₃", "notation": "A star marks what is bound to the surface. Each gas is the one written molecule, though some would condense or form dimers, as those of Al and Ga do strongly.", "surface": "fluorinated α-Al₂O₃(0001), with 10.2 F per nm². The reacting atom is one of the top Al atoms, chosen for its bonds to F. It starts with 2 O and 2 F as neighbours, of which 1 F is terminal. Only paths that hand the ligand to that atom were searched.", "series": [{"series": "On fluorides and fluorinated surfaces, GeCl₄ hands one Cl to a metal atom, and leaves with one of the surface's halogen atoms", "what_changes": "the surface", "here": "fluorinated α-Al₂O₃(0001), with 10.2 F per nm²"}, {"series": "On surfaces of Al₂O₃ that end in a halide, GeCl₄ hands one Cl to a metal atom, and leaves with one of the surface's halogen atoms", "what_changes": "the face or the site", "here": "fluorinated α-Al₂O₃(0001), with 10.2 F per nm²"}, {"series": "On fluorinated α-Al₂O₃(0001), with 10.2 F per nm², a reagent hands one Cl to one Al atom, and leaves with one of the surface's halogen atoms", "what_changes": "the reagent", "here": "GeCl₄"}, {"series": "On fluorinated α-Al₂O₃(0001), with 10.2 F per nm², MCl₄ hands one Cl to one Al atom, and leaves with one of the surface's halogen atoms", "what_changes": "the central atom M", "here": "Ge"}], "method": {"slab": "The slab was cut from the bulk crystal, with 4 Al–O₃–Al layers, of which the lowest is held. Some of the top layer's O were each exchanged for two F, at places that were sought with the learned potential PET-MAD and ranked in r²SCAN+rVV10. Its back has the same ending, which is held too. For this record DFT relaxed all but the 42 held atoms of the slab's 154 (Al₅₆O₇₀F₂₈), in a periodic cell of 12.58 by 12.58 Å at 120° (1.37 nm²) that is 27.5 Å high.", "dft": "Plane-wave PAW DFT, with a cutoff of 570 eV (around which the plane waves fade out), the Γ point alone, Gaussian smearing of 0.02 eV and a dipole correction. Each gas is one molecule in a box, at the same cutoff. Structures were converged on r²SCAN+rVV10's own forces, to 0.03 eV/Å unless a doubt says otherwise, by our optimiser, in which a learned potential only chooses the next point. Each energy is then a single point with a search for lower electronic states, magnetic ones included. The values in HSE06-D3(BJ), rev-vdW-DF2, RPBE and ωB97M-V are such single points on r²SCAN+rVV10's structures, and not those methods' own minima or saddles. RPBE has no dispersion term, so can put a state that dispersion binds, as it does a large adsorbed molecule, far too high.", "search": "Paths were searched with the potential PET-MAD (PET-MAD-S 1.6, learned from r²SCAN without spin), with D3(BJ) added. From 60 choices of reacting atoms it relaxed 323 poses with the bonds half made, tried to climb from 45 of them to saddles, and drove the bonds from 20 other starts, and found 38 paths, repeats included. The choices were of these sorts: Ge goes to a terminal F of the same Al atom; Ge goes to a terminal F that isn't bonded to that Al atom; Ge goes to a bridging F of the same Al atom; Ge goes to a bridging F that isn't bonded to that Al atom. 4 of the lowest paths were then tried in DFT. The record gives one that runs downhill from the gas if there is one, and otherwise the lowest, preferring those without side reactions. Each saddle has a negative curvature in DFT, and was followed down on both sides. A lower path, or another reaction altogether, may exist. Any barrier between the gas and the path's start wasn't searched for in DFT. Where a path's products lie above its saddle, it was ranked mostly by their energy in the potential. The potential also searched for deeper bound states, from about 30 starts in which the ligand had already passed.", "zero_point_terms": "They are harmonic, from the vibrations of 10 atoms at and around the reacting bonds, with all the others held.", "warnings": "The optimiser's points go through the program's interface for dynamics, which can warn of a trajectory's energy whenever the search jumps to an unrelated structure. A real change of electronic state at a given structure shows against its single point, and is then listed as a doubt."}, "known_errors": ["This sort missed our check against the temperatures at which chlorosilanes begin to exchange Cl for F on fluoride powders, which tests only an order. Over 14 cases, the path's highest point over the free reagent in r²SCAN+rVV10 put 16 of 22 like pairs (73%) in the measured order, where the mark was 75% and chance gives 50%. No other reagent or sort of surface was tested. Si(CH₃)₄, which doesn't react, lay above SiCl₄ on 5 of the 5 fluorides that have both values, where the mark was 5 of 6. No single step's measured barrier was found.", "A search with twice the effort and another seed led DFT to a highest saddle or a product over 0.1 eV lower in 8 of 28 repeated cases (by up to 1.19 eV), and to another sort of outcome in 3. On bare oxides alone, it found a lower one in 4 of 7. A finer k-mesh changed 14 cases' energies by 0.003 eV on average (0.4% of their mean size), and by at most 0.01.", "Molecules and crystals passed our check of the changes between like cases, against measured or tabulated enthalpies, which include the vibrations that these energies lack. r²SCAN+rVV10's mean errors, with their shares of the enthalpies' mean size, were 0.17 eV (5%) for 19 sublimations of halides, 0.10 eV (9%) for 13 gaseous dimers and adducts, 0.31 eV (33%) for 9 gas reactions that each exchange two to four F for Cl (half of it from InF₃ alone) and 0.33 eV (35%) for 4 reactions that form gaseous acetylacetonates. In the first two groups its values mostly lie above the enthalpies. On r²SCAN+rVV10's structures the four shares were 4, 8, 50 and 52% in HSE06-D3(BJ); 11, 10, 39 and 46% in rev-vdW-DF2; 43, 42, 41 and 53% in RPBE; 4, 5, 35 and 24% in ωB97M-V.", "Energies are electronic ones, extrapolated to no smearing, with no zero-point, thermal or entropy terms and no spin–orbit coupling. They hold for this slab and coverage, and the slab's size wasn't varied for this case."], "reacting_bonds": {"site_and_mechanism": "Ge goes to a terminal F of the same Al atom", "bonds_to_form": ["Cl158–Al144", "Ge155–F153"], "bonds_to_break": ["Ge155–Cl158"], "bonds_free_to_break_or_stay": ["F153–Al144"]}, "outcome": "One saddle was found on the path. This path's largest rise is from the adsorbed complex to the products apart. Off this path, a larger rise is the leaving molecule's desorption (with any later settling of the surface), after the exchange, from the most strongly bound state that a separate search found.", "values": [{"quantity": "barrier", "definition": "The energy of the saddle less that of the adsorbed complex. The path itself starts 0.21 eV above the latter, and no barrier between those two was calculated.", "eV": {"r²SCAN+rVV10": 0.43, "HSE06-D3(BJ)": 0.45, "rev-vdW-DF2": 0.4, "RPBE": 0.44, "ωB97M-V": 0.48}, "agreement": "The slab's 4 methods with dispersion span 0.08 eV, or 19% of r²SCAN+rVV10's value.", "zero_point_term_to_add_eV": {"r²SCAN+rVV10": 0.0}}, {"quantity": "saddle's energy from the gas", "definition": "The energy of the saddle less that of the reactants apart. It's negative where the saddle lies below the gas's level.", "eV": {"r²SCAN+rVV10": -0.04, "HSE06-D3(BJ)": -0.03, "rev-vdW-DF2": 0.1, "RPBE": 0.99, "ωB97M-V": 0.01}, "agreement": "The slab's 4 methods with dispersion disagree on the sign, and span 0.14 eV. RPBE, without dispersion, has the opposite sign to r²SCAN+rVV10.", "zero_point_term_to_add_eV": {"r²SCAN+rVV10": 0.01}}, {"quantity": "reverse barrier", "definition": "The energy of the saddle less that of the path's end.", "eV": {"r²SCAN+rVV10": 0.38, "HSE06-D3(BJ)": 0.39, "rev-vdW-DF2": 0.29, "RPBE": 0.22, "ωB97M-V": 0.48}, "agreement": "The slab's 4 methods with dispersion span 0.19 eV, or 50% of r²SCAN+rVV10's value.", "zero_point_term_to_add_eV": {"r²SCAN+rVV10": 0.0}}, {"quantity": "largest rise", "definition": "Each method's own largest rise from one state to a later one, between the reactants and the products, among the path's states that it calculated. In r²SCAN+rVV10 it's from the adsorbed complex to the products apart.", "eV": {"r²SCAN+rVV10": 0.74, "HSE06-D3(BJ)": 0.73, "rev-vdW-DF2": 0.62, "RPBE": 0.99, "ωB97M-V": 0.74}, "agreement": "The slab's 4 methods with dispersion span 0.12 eV, or 16% of r²SCAN+rVV10's value.", "zero_point_term_to_add_eV": {"r²SCAN+rVV10": -0.02}}, {"quantity": "adsorption energy", "definition": "The energy of the adsorbed complex less that of the reactants apart. It's negative where the gas binds, before it reacts. Only places near the reacting sites were searched.", "eV": {"r²SCAN+rVV10": -0.46, "HSE06-D3(BJ)": -0.48, "rev-vdW-DF2": -0.3, "RPBE": 0.55, "ωB97M-V": -0.47}, "agreement": "The slab's 4 methods with dispersion agree on the sign, and span 0.18 eV, or 39% of r²SCAN+rVV10's value. RPBE, without dispersion, has the opposite sign to r²SCAN+rVV10.", "zero_point_term_to_add_eV": {"r²SCAN+rVV10": 0.01}}, {"quantity": "reaction energy", "definition": "The energy of the products apart less that of the reactants apart. It's negative where the step releases energy. The surface after was relaxed from this path's end, and may not be in its lowest form.", "eV": {"r²SCAN+rVV10": 0.28, "HSE06-D3(BJ)": 0.26, "rev-vdW-DF2": 0.32, "RPBE": 0.35, "ωB97M-V": 0.27}, "agreement": "The slab's 4 methods with dispersion agree on the sign, and span 0.06 eV, or 21% of r²SCAN+rVV10's value. RPBE, without dispersion, has the same sign as r²SCAN+rVV10.", "zero_point_term_to_add_eV": {"r²SCAN+rVV10": 0.0}}, {"quantity": "reaction energy before anything leaves", "definition": "The energy of the path's end less that of the reactants apart.", "eV": {"r²SCAN+rVV10": -0.42, "HSE06-D3(BJ)": -0.42, "rev-vdW-DF2": -0.19, "RPBE": 0.77, "ωB97M-V": -0.47}, "agreement": "The slab's 4 methods with dispersion agree on the sign, and span 0.28 eV, or 67% of r²SCAN+rVV10's value. RPBE, without dispersion, has the opposite sign to r²SCAN+rVV10.", "zero_point_term_to_add_eV": {"r²SCAN+rVV10": 0.01}}, {"quantity": "desorption energy of what leaves", "definition": "The energy of the products apart less that of the path's end. It includes the surface's relaxation afterwards, and no barrier to it was searched for.", "eV": {"r²SCAN+rVV10": 0.7, "HSE06-D3(BJ)": 0.67, "rev-vdW-DF2": 0.51, "RPBE": -0.42, "ωB97M-V": 0.74}, "agreement": "The slab's 4 methods with dispersion agree on the sign, and span 0.23 eV, or 33% of r²SCAN+rVV10's value. RPBE, without dispersion, has the opposite sign to r²SCAN+rVV10.", "zero_point_term_to_add_eV": {"r²SCAN+rVV10": -0.02}}, {"quantity": "energy of the deepest bound state that a separate search found", "definition": "From the reactants apart. The potential proposed it, and DFT relaxed it. The way into it wasn't calculated. In it the exchange is done, and the molecule that is to leave is still adsorbed. It has the bonds Al144–Cl158 2.07, Al145–F153 1.93, F153–Ge155 1.83, Ge155–Cl156 2.08, Ge155–Cl157 2.09 and Ge155–Cl159 2.08 Å.", "eV": {"r²SCAN+rVV10": -0.66, "HSE06-D3(BJ)": -0.64, "rev-vdW-DF2": -0.41, "RPBE": 0.48, "ωB97M-V": -0.67}, "agreement": "The slab's 4 methods with dispersion agree on the sign, and span 0.26 eV, or 39% of r²SCAN+rVV10's value. RPBE, without dispersion, has the opposite sign to r²SCAN+rVV10."}, {"quantity": "rise from that state", "definition": "The energy of the leaving gas and the surface after the step, less that state's. It is the leaving molecule's desorption (with any later settling of the surface), after the exchange, from the most strongly bound state that a separate search found. It matters only if the molecule reaches that state. The other values count from the path's own states.", "eV": {"r²SCAN+rVV10": 0.94, "HSE06-D3(BJ)": 0.9, "rev-vdW-DF2": 0.73, "RPBE": -0.13, "ωB97M-V": 0.94}, "agreement": "The slab's 4 methods with dispersion span 0.21 eV, or 22% of r²SCAN+rVV10's value. RPBE, without dispersion, has the opposite sign to r²SCAN+rVV10."}], "rate_constants": {"about": "log₁₀ of rates in s⁻¹ over one saddle at one site, by harmonic transition-state theory. Each takes its method's energies, and r²SCAN+rVV10's quantum vibrations of the atoms that the zero-point terms cover, with those under 50 cm⁻¹ raised to that. The spread is that of the methods with dispersion. It isn't the whole error, since tunnelling, other paths, anharmonic motion and the other atoms' entropy are left out. None is given where a barrier is too low for the theory, or from a molecule that the method binds by under 3kT. They haven't been checked against measurements, and aren't rates of growth or etching.", "tables": [{"of": "From the gas over the saddle. It's for a free site and an ideal gas at 1 Torr, and holds while adsorbed molecules mostly desorb again. None is given where they would mostly fill the site. The products lie above this saddle, so the whole step can be far slower.", "rates": [{"celsius": 150, "log10_per_second": {"r²SCAN+rVV10": 0.4, "HSE06-D3(BJ)": 0.2, "rev-vdW-DF2": -1.3, "RPBE": -11.9, "ωB97M-V": -0.2}, "spread_in_decades": 1.7}, {"celsius": 250, "log10_per_second": {"r²SCAN+rVV10": 0.5, "HSE06-D3(BJ)": 0.3, "rev-vdW-DF2": -0.9, "RPBE": -9.5, "ωB97M-V": 0.0}, "spread_in_decades": 1.4}, {"celsius": 350, "log10_per_second": {"r²SCAN+rVV10": 0.5, "HSE06-D3(BJ)": 0.4, "rev-vdW-DF2": -0.6, "RPBE": -7.8, "ωB97M-V": 0.2}, "spread_in_decades": 1.1}]}, {"of": "From the adsorbed complex over the saddle. The molecule can desorb instead, so this doesn't rank gases by how readily they react. The products lie above this saddle, so the whole step can be far slower.", "rates": [{"celsius": 150, "log10_per_second": {"r²SCAN+rVV10": 7.1, "HSE06-D3(BJ)": 6.8, "rev-vdW-DF2": 7.3, "RPBE": null, "ωB97M-V": 6.4}, "spread_in_decades": 0.9}, {"celsius": 250, "log10_per_second": {"r²SCAN+rVV10": 8.0, "HSE06-D3(BJ)": 7.8, "rev-vdW-DF2": 8.2, "RPBE": null, "ωB97M-V": 7.5}, "spread_in_decades": 0.7}, {"celsius": 350, "log10_per_second": {"r²SCAN+rVV10": 8.7, "HSE06-D3(BJ)": 8.5, "rev-vdW-DF2": 8.9, "RPBE": null, "ωB97M-V": 8.2}, "spread_in_decades": 0.7}]}, {"of": "Backwards from the path's end over the saddle. The molecule can desorb instead, so this doesn't rank gases by how readily they react.", "rates": [{"celsius": 150, "log10_per_second": {"r²SCAN+rVV10": 7.7, "HSE06-D3(BJ)": 7.6, "rev-vdW-DF2": 8.9, "RPBE": null, "ωB97M-V": 6.6}, "spread_in_decades": 2.3}, {"celsius": 250, "log10_per_second": {"r²SCAN+rVV10": 8.6, "HSE06-D3(BJ)": 8.5, "rev-vdW-DF2": 9.5, "RPBE": null, "ωB97M-V": 7.7}, "spread_in_decades": 1.8}, {"celsius": 350, "log10_per_second": {"r²SCAN+rVV10": 9.2, "HSE06-D3(BJ)": 9.1, "rev-vdW-DF2": 10.0, "RPBE": null, "ωB97M-V": 8.5}, "spread_in_decades": 1.5}]}]}, "states": {"about": "All of these are r²SCAN+rVV10's, unless a key names another method. An atom's number is its place in the cell, and a bonded neighbour is any atom within about 1.3 times the sum of the covalent radii, which at a saddle can be a mere contact. Energies count from the surface before the step, with any arriving gas far away. An imaginary wavenumber is from DFT's curvature along a direction that the optimiser's model gave, so its size is a lower limit. A slab's gap and edges are those of the whole thin slab at its k-points, surface states and underside included, so they aren't the material's own. Where a molecule has no bound empty level, its LUMO is a state of its box. The dipole is the whole cell's, and is positive where its positive end is on top. A bond is called parted once it's over a fifth longer than at first, so its atoms can still be bonded neighbours.", "in_order": [{"state": "the surface before the step", "is": "a minimum", "lengths_Å": {"F153–Al144": 1.63}, "bonded_neighbours_Å": {"Al144": "F153 1.63, F137 1.87, O130 1.75, O125 1.75", "F153": "Al144 1.63"}, "bader_charges_e": {"Al144": 2.6, "F153": -0.86}, "gap_eV": {"r²SCAN+rVV10": 6.53, "HSE06-D3(BJ)": 7.62}, "band_edges_from_the_vacuum_eV": {"r²SCAN+rVV10": {"highest_filled": -10.26, "lowest_empty": -3.73}, "HSE06-D3(BJ)": {"highest_filled": -11.18, "lowest_empty": -3.56}}, "dipole_e_Å": -0.01}, {"state": "the arriving gas", "is": "a molecule of GeCl₄", "lengths_Å": {"Ge155–Cl158": 2.11}, "bonded_neighbours_Å": {"Ge155": "Cl159 2.11, Cl157 2.11, Cl158 2.11, Cl156 2.11", "Cl158": "Ge155 2.11"}, "bader_charges_e": {"Ge155": 1.98, "Cl158": -0.49}, "homo_lumo_gap_eV": {"r²SCAN+rVV10": 5.29, "HSE06-D3(BJ)": 6.33}}, {"state": "the adsorbed complex", "is": "a minimum off the path, the lowest that was found with the gas whole, which may lie at another site", "energy_eV": -0.46, "lengths_Å": {"Ge155–Cl158": 2.1, "Cl156–Al144": 2.55, "Ge155–F153": 2.99}, "bonded_neighbours_Å": {"Al144": "F153 1.66, F137 2.03, O125 1.77, O130 1.77, Cl156 2.55", "F153": "Al144 1.66", "Ge155": "Cl158 2.10, Cl159 2.10, Cl157 2.10, Cl156 2.20", "Cl156": "Ge155 2.20, Al144 2.55", "Cl158": "Ge155 2.10"}, "bader_charges_e": {"Al144": 2.6, "F153": -0.88, "Ge155": 1.97, "Cl156": -0.57, "Cl158": -0.45, "sum over the atoms from the gas": 0.05}, "gap_eV": {"r²SCAN+rVV10": 4.94, "HSE06-D3(BJ)": 6.01}, "dipole_e_Å": 0.68, "other_bonds_since_the_reactants": "Al144–Cl156 formed"}, {"state": "the path's start", "is": "a minimum", "energy_eV": -0.25, "lengths_Å": {"Cl158–Al144": 2.34, "Ge155–F153": 2.79, "Ge155–Cl158": 2.26, "F153–Al144": 1.67}, "other_bonds_since_the_reactants": "F137–Al144 parted"}, {"state": "the saddle", "is": "a saddle", "energy_eV": -0.04, "lengths_Å": {"Cl158–Al144": 2.19, "Ge155–F153": 1.97, "Ge155–Cl158": 2.65, "F153–Al144": 1.81}, "angles_deg": {"Ge155–Cl158–Al144": 86, "F153–Al144–Cl158": 83, "Cl158–Ge155–F153": 69, "Al144–F153–Ge155": 122}, "imaginary_wavenumber_per_cm": 63, "bonded_neighbours_Å": {"Al144": "O125 1.76, O130 1.76, F153 1.81, F137 2.14, Cl158 2.19", "F153": "Al144 1.81, Ge155 1.97", "Ge155": "F153 1.97, Cl156 2.09, Cl159 2.10, Cl157 2.13, Cl158 2.65", "Cl158": "Al144 2.19, Ge155 2.65"}, "bader_charges_e": {"Al144": 2.58, "F153": -0.83, "Ge155": 2.04, "Cl158": -0.71}, "gap_eV": {"r²SCAN+rVV10": 3.92, "HSE06-D3(BJ)": 4.97}, "dipole_e_Å": 0.68}, {"state": "the path's end", "is": "a minimum", "energy_eV": -0.42, "lengths_Å": {"Cl158–Al144": 2.11, "Ge155–F153": 1.83, "Ge155–Cl158": 3.56, "F153–Al144": 1.96}, "bonded_neighbours_Å": {"Al144": "O125 1.77, O130 1.77, F153 1.96, F137 2.25, Cl158 2.11", "F153": "Ge155 1.83, Al144 1.96", "Ge155": "F153 1.83, Cl156 2.08, Cl159 2.08, Cl157 2.09", "Cl158": "Al144 2.11"}, "bader_charges_e": {"Al144": 2.57, "F153": -0.81, "Ge155": 2.12, "Cl158": -0.8}, "gap_eV": {"r²SCAN+rVV10": 4.47, "HSE06-D3(BJ)": 5.54}, "dipole_e_Å": 0.94, "other_bonds_since_the_reactants": "F137–Al144 parted"}, {"state": "the surface after the step", "is": "a minimum", "lengths_Å": {"Cl158–Al144": 2.06}, "bonded_neighbours_Å": {"Al144": "O130 1.75, O125 1.76, F137 1.88, Cl158 2.06", "Cl158": "Al144 2.06"}, "bader_charges_e": {"Al144": 2.56, "Cl158": -0.81}, "gap_eV": {"r²SCAN+rVV10": 5.88, "HSE06-D3(BJ)": 6.74}, "band_edges_from_the_vacuum_eV": {"r²SCAN+rVV10": {"highest_filled": -9.49, "lowest_empty": -3.61}, "HSE06-D3(BJ)": {"highest_filled": -10.17, "lowest_empty": -3.43}}, "dipole_e_Å": 0.08}, {"state": "the leaving gas", "is": "a molecule of GeCl₃F", "lengths_Å": {"Ge155–F153": 1.71}, "bonded_neighbours_Å": {"F153": "Ge155 1.71", "Ge155": "F153 1.71, Cl159 2.10, Cl157 2.10, Cl156 2.10"}, "bader_charges_e": {"F153": -0.69, "Ge155": 2.17}, "homo_lumo_gap_eV": {"r²SCAN+rVV10": 5.62, "HSE06-D3(BJ)": 6.67}}]}, "structures": {"about": "Positions in Å of the reacting groups and the atoms that hold them, with the vacuum along +z. The minima and saddles are r²SCAN+rVV10's. The slab is periodic in its plane, so two bonded atoms may be printed a cell apart.", "the path's start": "O125 6.87 0.41 14.75; O130 4.07 -0.03 14.76; F137 5.07 2.64 14.69; Al144 5.43 0.50 15.74; F153 5.57 -0.61 16.97; Ge155 5.33 0.96 19.27; Cl156 7.23 0.10 19.41; Cl157 5.12 2.51 20.67; Cl158 5.26 2.18 17.36; Cl159 3.67 -0.29 19.30", "the saddle": "O125 6.86 0.42 14.76; O130 4.06 -0.02 14.75; F137 5.07 2.58 14.70; Al144 5.38 0.70 15.67; F153 5.44 -0.61 16.92; Ge155 5.44 -0.22 18.85; Cl156 7.52 -0.40 18.99; Cl157 4.71 1.03 20.41; Cl158 5.27 2.00 17.43; Cl159 4.28 -1.96 19.11", "the path's end": "O125 6.85 0.38 14.78; O130 4.07 -0.02 14.76; F137 5.07 2.62 14.67; Al144 5.39 0.66 15.73; F153 5.17 -0.88 16.93; Ge155 4.78 -1.24 18.68; Cl156 6.64 -0.97 19.59; Cl157 3.30 0.13 19.21; Cl158 5.54 1.98 17.37; Cl159 4.04 -3.19 18.79", "the deeper bound state": "O125 6.86 0.42 14.74; O130 4.07 -0.04 14.76; F137 5.04 2.56 14.81; Al144 5.35 0.86 15.52; Al145 0.90 2.30 15.66; F153 0.84 0.87 16.96; Ge155 0.25 1.08 18.67; Cl156 -0.16 -0.87 19.28; Cl157 -1.47 2.25 18.53; Cl158 5.28 1.14 17.58; Cl159 1.87 1.92 19.68"}, "run_times": ["search for a molecule's low forms with the learned potential OrbMol-v2, 2 runs (5 atoms): 9 to 12 s each on 8 vCPUs (AMD EPYC).", "search for the step's paths with the learned potential PET-MAD and D3(BJ) (159 atoms): 8,597 s on 16 vCPUs (AMD EPYC).", "r²SCAN+rVV10 relaxation, with the learned potential PET-MAD choosing the steps, 11 runs (154 to 159 atoms): 110 to 509 s each on 16 vCPUs (AMD EPYC, Intel Xeon, Intel Xeon 6975P-C).", "r²SCAN+rVV10 single point, with a search for lower electronic states, 13 runs (154 to 159 atoms): 59 to 159 s each on 16 vCPUs (AMD EPYC, AMD EPYC 9755, Intel Xeon, Intel Xeon 6975P-C).", "r²SCAN+rVV10 relaxation of a molecule in the DFT code, with the learned potential PET-MAD choosing the steps, 3 runs (5 atoms): 16 to 40 s each on 8 vCPUs (AMD EPYC, AMD EPYC 9755, Intel Xeon).", "r²SCAN+rVV10 single point of a molecule in the DFT code, with a search for lower electronic states, 5 runs (5 atoms): 28 to 42 s each on 8 vCPUs (AMD EPYC, AMD EPYC 9755, Intel Xeon).", "r²SCAN+rVV10 search for saddles and their ends in the DFT code, with the learned potential PET-MAD choosing the steps (159 atoms): 1,206 s on 16 vCPUs (Intel Xeon 6975P-C).", "rev-vdW-DF2 single point of a molecule in the DFT code, with a search for lower electronic states, 4 runs (5 atoms): 21 to 70 s each on 8 vCPUs (AMD EPYC, Intel Xeon).", "RPBE single point of a molecule in the DFT code, with a search for lower electronic states, 4 runs (5 atoms): 11 to 23 s each on 8 vCPUs (AMD EPYC, Intel Xeon).", "HSE06-D3(BJ) single point of a molecule in the DFT code, with a search for lower electronic states, 2 runs (5 atoms): 38 to 43 s each on 8 vCPUs (AMD EPYC, Intel Xeon).", "ωB97M-V single point of a molecule in the DFT code, with a search for lower electronic states, 2 runs (5 atoms): 128 to 263 s each on 8 vCPUs (AMD EPYC, Intel Xeon).", "rev-vdW-DF2 single point, with a search for lower electronic states, 4 runs (154 to 159 atoms): 49 to 94 s each on 16 vCPUs (AMD EPYC, AMD EPYC 9755, Intel Xeon).", "RPBE single point, with a search for lower electronic states, 4 runs (154 to 159 atoms): 25 to 57 s each on 16 vCPUs (AMD EPYC, Intel Xeon).", "HSE06-D3(BJ) single point, with a search for lower electronic states, 3 runs (154 atoms): 13 to 18 s each on one H200.", "ωB97M-V single point, with a search for lower electronic states, 3 runs (154 atoms): 22 to 31 s each on one H200.", "rev-vdW-DF2 single points on 4 structures in the DFT code, with a search for lower electronic states (159 atoms): 293 s on 16 vCPUs (Intel Xeon).", "RPBE single points on 4 structures in the DFT code, with a search for lower electronic states (159 atoms): 201 s on 16 vCPUs (Intel Xeon 6975P-C).", "HSE06-D3(BJ) single points on 4 structures in the DFT code, with a search for lower electronic states (159 atoms): 56 s on one H100.", "ωB97M-V single points on 4 structures in the DFT code, with a search for lower electronic states (159 atoms): 109 s on one H100.", "r²SCAN+rVV10 force constants by finite differences in the DFT code, 5 runs (154 to 159 atoms): 257 to 1,382 s each on 16 vCPUs (AMD EPYC, Intel Xeon).", "r²SCAN+rVV10 force constants by finite differences in the DFT code, 2 runs (5 atoms): 102 to 314 s each on 8 vCPUs (AMD EPYC, Intel Xeon).", "search for bound states with the learned potential PET-MAD and D3(BJ) (159 atoms): 320 s on 16 vCPUs (Intel Xeon).", "HSE06-D3(BJ) single point, with a search for lower electronic states (159 atoms): 21 s on one H100.", "ωB97M-V single point, with a search for lower electronic states (159 atoms): 31 s on one H100.", "search for low forms with the learned potential PET-MAD and D3(BJ) (154 atoms): 2,393 s on 16 vCPUs (AMD EPYC).", "r²SCAN+rVV10 relaxation of a molecule in the DFT code, with the learned potential OrbMol-v2 choosing the steps, 2 runs (5 atoms): 15 to 29 s each on 16 vCPUs (AMD EPYC).", "HSE06-D3(BJ) single point of a molecule in the DFT code, with a search for lower electronic states, 2 runs (5 atoms): 8 to 9 s each on one H200.", "ωB97M-V single point of a molecule in the DFT code, with a search for lower electronic states, 2 runs (5 atoms): 12 to 21 s each on one H200."]}